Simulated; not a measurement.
{"material": "amorphous SiO₂/largely crystalline HfO₂ with an oxide layer of 75% Tl and 25% Sc", "family": "dipole layers between amorphous silica and largely crystalline hafnia", "design": {"dopant": "Sc", "codopant": "Tl", "share": 75}, "added_cations_1e14_per_cm2": {"Sc": 1.81, "Tl": 5.44}, "method": "Learned potentials made this structure. NEP89 quenched the two films, and PET-MAD relaxed them, and then, with every mass set to 25 u, melted the middle of the stack at 5000 K, held it at 3200 K for 4.5 ps, cooled it to 1400 K in 9 ps and then to 100 K, and relaxed it. r²SCAN at 500 eV (PAW, Γ point, dipole correction) then relaxed it for up to 12 steps, towards 0.12 eV/Å. Atoms tagged 0 stayed where the potentials put them, and those tagged 2 moved as one body. The undoped stacks' and crystalline oxides' values were calculated beforehand in the DFT code, with the same PAW files. A threshold shift is the vacuum step of a blank, which is the same stack with a layer of HfO₂, less this stack's.", "check_against_measurements": "This method missed its check: for six elements, differences between mean shifts were 0.32 V off, where 0.25 was allowed and predicting no change gives 0.44. That supports a large change's direction, and not its size. The other quantities are unchecked. Measured with Sc alone, in other stacks: −0.05 V for a whole film of its oxide, with fixed charge taken out (Adachi et al., ECS Transactions 11(4), 157, 2007). No measured shift was compared for Tl.", "limits": "There is no silicon channel, gate metal or fixed charge, and the layer was put at the interface by hand. The potentials have no explicit long-range electrostatics. PET-MAD's energies favour large dipoles more than r²SCAN's do, so it probably exaggerates differences between layers. The slab's free faces can set its gap. The melt's height is fixed by an assumed volume for each oxide, which the added thickness mostly repeats.", "note": "This is one small glass. Its step scatters from glass to glass by 0.6 to 1.2 V, depending on the layer, so only the mean of many is a prediction. A state's shares are as the DFT code divides it among the atoms, and another division would give other shares.", "zero_of_the_shifts": "The blank only adds HfO₂ to HfO₂, which should shift nothing, yet its vacuum step lies 0.26 ± 0.05 V from that of the stack with no layer, for an unknown cause. So the zero of these shifts is unsure by about that much, and those from the blank were mostly more negative than the measured ones.", "threshold_shift_of_all_cells_V": {"mean": -1.043, "standard_error": 0.072, "cells": 125, "mean_from_the_stack_with_no_layer": -0.776}, "r2SCAN": {"vacuum_step_hafnia_less_silica_eV": -0.267, "slab_gap_eV": 3.26, "highest_filled_state_shares": {"O": 0.57, "Si": 0.01, "Hf": 0.02, "Sc": 0.01, "Tl": 0.4}, "lowest_empty_state_shares": {"O": 0.3, "Si": 0.01, "Hf": 0.06, "Sc": 0.0, "Tl": 0.63}, "threshold_shift_V": -1.161, "largest_force_left_eV_per_angstrom": 0.109, "dopants": {"Sc": {"effective_coordination_number": 4.49, "oxygen_bond_angstrom": 2.049, "share_of_its_oxygens_on_Si": 0.62, "share_of_its_oxygens_on_Hf": 0.38}, "Tl": {"effective_coordination_number": 3.32, "oxygen_bond_angstrom": 2.612, "share_of_its_oxygens_on_Si": 0.55, "share_of_its_oxygens_on_Hf": 0.55}}, "Si_O_Si_bridges": 44, "oxygens_on_one_Si": 8, "O_O_bonds": 0}, "structure_from_the_learned_potentials": {"cell_angstrom": [10.5, 10.5, 29.0], "elements": "O Si Si Si O O O Si O O O Si Si O Si O Si Si Si O Si O O Si O O O Si Si O O O O O Si O O Si O O Si O O O O Si O O Si O O O O Si O Si O O O Si Si O O Si O O O O O O O O O O O O O O O Hf O O O Hf O O O Hf O O Hf O Hf O O O O Hf O O O Hf O O Hf O O Hf Hf Hf O O O Hf O Hf O O O O O Hf Hf Hf Hf O O O Hf Hf O O Hf O O O Hf Hf Hf O Hf O O O Sc O O O Tl O Sc Tl Tl O Tl Tl O Tl", "tags": "00111100000110111001000110100110001110100111110011010100111110001101111012212111111212121221211121122221122121122121221212122111122212221121222111111111111111", "positions_angstrom": [[3.377, 3.662, 5.88], [4.443, 4.417, 6.863], [7.147, 6.553, 9.121], [3.698, 0.47, 12.322], [6.742, 8.102, 12.17], [1.779, 7.928, 12.35], [4.053, 10.207, 8.328], [3.452, 9.07, 7.325], [10.32, 10.194, 5.693], [0.429, 7.787, 6.976], [9.6, 4.135, 7.191], [6.756, 9.838, 16.306], [4.688, 0.386, 9.59], [0.727, 4.237, 5.236], [5.028, 3.101, 11.878], [3.742, 1.702, 9.51], [0.554, 8.367, 11.35], [1.226, 7.245, 8.325], [0.24, 4.218, 8.31], [6.0, 4.092, 12.645], [5.361, 7.169, 6.808], [0.87, 9.965, 8.148], [9.397, 2.346, 5.202], [8.046, 8.41, 11.317], [0.819, 1.383, 9.859], [4.699, 8.564, 6.421], [8.27, 2.024, 10.34], [9.644, 3.925, 5.604], [10.428, 0.563, 8.823], [0.495, 10.003, 11.526], [9.011, 10.373, 9.167], [4.219, 6.012, 6.741], [7.773, 5.666, 7.835], [6.551, 6.678, 5.816], [0.876, 1.064, 11.441], [5.734, 2.911, 10.398], [10.167, 3.812, 9.771], [0.819, 9.331, 6.648], [4.747, 1.704, 12.698], [2.749, 7.837, 8.163], [1.814, 3.294, 6.082], [8.008, 7.764, 9.797], [2.302, 1.279, 12.127], [3.433, 9.82, 13.413], [7.438, 5.938, 13.316], [2.831, 8.279, 13.588], [6.019, 4.172, 6.471], [0.948, 5.666, 8.421], [7.806, 0.506, 10.042], [6.311, 0.439, 9.429], [9.992, 1.498, 7.57], [9.545, 7.965, 11.868], [1.41, 1.772, 5.672], [4.246, 3.191, 9.73], [2.364, 9.515, 6.197], [7.235, 5.285, 6.326], [2.064, 8.119, 15.002], [3.662, 3.751, 11.183], [0.769, 7.814, 9.837], [9.354, 3.054, 10.952], [7.236, 5.036, 12.015], [4.112, 3.984, 8.388], [5.928, 7.349, 8.336], [10.37, 1.303, 5.988], [6.867, 5.601, 10.478], [10.296, 2.164, 11.996], [1.483, 3.366, 7.68], [7.951, 10.073, 11.356], [4.3, 10.218, 11.02], [8.573, 4.118, 11.858], [4.09, 7.264, 13.815], [8.346, 4.826, 5.209], [1.568, 0.847, 16.344], [3.367, 5.374, 21.98], [10.366, 0.123, 21.977], [8.651, 1.498, 20.137], [6.866, 7.901, 21.79], [5.09, 6.763, 20.051], [1.575, 4.03, 19.858], [3.339, 8.202, 19.63], [3.328, 9.646, 18.128], [1.585, 1.514, 20.04], [6.799, 9.392, 17.915], [10.367, 3.9, 23.366], [8.578, 9.276, 19.782], [8.615, 2.606, 23.737], [5.408, 0.245, 16.326], [1.617, 1.236, 22.26], [1.591, 9.282, 19.878], [5.116, 7.858, 23.746], [3.367, 3.898, 23.363], [3.463, 1.663, 18.152], [5.118, 1.235, 22.26], [1.756, 5.54, 16.279], [1.636, 6.759, 20.04], [6.865, 1.461, 18.292], [3.365, 2.647, 21.776], [8.642, 0.293, 18.393], [5.087, 1.533, 20.146], [1.62, 5.046, 23.797], [3.367, 0.12, 21.974], [8.617, 6.492, 22.277], [1.616, 2.606, 23.731], [6.967, 4.271, 18.029], [1.581, 5.476, 18.36], [8.617, 10.302, 23.794], [10.368, 5.376, 21.984], [6.842, 8.125, 19.663], [10.366, 9.155, 23.372], [1.623, 0.302, 18.332], [5.189, 4.046, 19.839], [5.117, 2.605, 23.732], [10.359, 2.651, 21.779], [8.619, 5.508, 18.6], [5.117, 5.045, 23.796], [10.383, 8.197, 19.618], [10.358, 7.902, 21.791], [8.614, 7.859, 23.752], [10.293, 4.31, 18.052], [6.865, 2.649, 21.777], [10.399, 9.603, 18.018], [8.616, 1.239, 22.262], [6.873, 2.89, 19.678], [5.119, 6.487, 22.274], [6.868, 3.898, 23.365], [5.144, 9.296, 19.858], [6.97, 6.75, 18.206], [8.614, 4.049, 19.992], [5.044, 0.304, 18.444], [3.367, 9.154, 23.369], [6.869, 5.374, 21.982], [1.618, 10.301, 23.791], [10.352, 2.91, 19.681], [5.116, 10.301, 23.792], [1.614, 7.859, 23.744], [8.619, 5.047, 23.798], [5.185, 5.516, 18.331], [3.393, 2.991, 19.671], [6.867, 9.153, 23.372], [3.386, 4.417, 18.182], [1.617, 6.488, 22.274], [6.868, 0.121, 21.977], [3.364, 7.899, 21.789], [8.629, 6.767, 20.179], [3.319, 6.658, 15.955], [10.271, 6.806, 18.133], [5.072, 5.698, 16.231], [3.371, 6.947, 17.996], [10.453, 2.77, 15.946], [8.171, 0.178, 16.27], [6.156, 7.377, 13.864], [10.301, 6.545, 15.288], [3.491, 2.057, 15.691], [10.209, 1.631, 18.119], [6.456, 3.791, 15.585], [7.849, 0.942, 13.809], [6.75, 8.69, 15.19], [0.191, 9.851, 15.224]]}, "structure_after_r2SCAN": {"cell_angstrom": [10.5, 10.5, 29.0], "elements": "O Si Si Si O O O Si O O O Si Si O Si O Si Si Si O Si O O Si O O O Si Si O O O O O Si O O Si O O Si O O O O Si O O Si O O O O Si O Si O O O Si Si O O Si O O O O O O O O O O O O O O O Hf O O O Hf O O O Hf O O Hf O Hf O O O O Hf O O O Hf O O Hf O O Hf Hf Hf O O O Hf O Hf O O O O O Hf Hf Hf Hf O O O Hf Hf O O Hf O O O Hf Hf Hf O Hf O O O Sc O O O Tl O Sc Tl Tl O Tl Tl O Tl", "tags": "00111100000110111001000110100110001110100111110011010100111110001101111012212111111212121221211121122221122121122121221212122111122212221121222111111111111111", "positions_angstrom": [[3.377, 3.662, 5.88], [4.443, 4.417, 6.863], [7.155, 6.564, 9.125], [3.74, 0.556, 12.282], [6.761, 7.979, 12.197], [1.811, 8.017, 12.254], [4.053, 10.207, 8.328], [3.452, 9.07, 7.325], [10.32, 10.194, 5.693], [0.429, 7.787, 6.976], [9.6, 4.135, 7.191], [6.859, 10.133, 16.064], [4.723, 0.411, 9.558], [0.727, 4.237, 5.236], [5.032, 3.19, 11.872], [3.767, 1.719, 9.473], [0.541, 8.421, 11.305], [1.226, 7.245, 8.325], [0.24, 4.218, 8.31], [5.96, 4.223, 12.626], [5.361, 7.169, 6.808], [0.87, 9.965, 8.148], [9.397, 2.346, 5.202], [8.015, 8.393, 11.336], [0.83, 1.429, 9.811], [4.699, 8.564, 6.421], [8.279, 2.007, 10.348], [9.644, 3.925, 5.604], [10.428, 0.563, 8.823], [0.484, 10.059, 11.445], [9.026, 10.364, 9.184], [4.219, 6.012, 6.741], [7.773, 5.666, 7.835], [6.551, 6.678, 5.816], [0.897, 1.112, 11.392], [5.743, 2.949, 10.401], [10.147, 3.832, 9.761], [0.819, 9.331, 6.648], [4.77, 1.788, 12.679], [2.749, 7.837, 8.163], [1.814, 3.294, 6.082], [8.004, 7.785, 9.789], [2.335, 1.338, 12.041], [3.447, 9.928, 13.371], [7.532, 5.919, 13.386], [2.861, 8.393, 13.477], [6.019, 4.172, 6.471], [0.948, 5.666, 8.421], [7.805, 0.494, 10.036], [6.336, 0.472, 9.354], [9.992, 1.498, 7.57], [9.552, 8.013, 11.849], [1.41, 1.772, 5.672], [4.255, 3.203, 9.732], [2.364, 9.515, 6.197], [7.235, 5.285, 6.326], [2.095, 8.25, 14.888], [3.657, 3.792, 11.156], [0.744, 7.828, 9.807], [9.341, 3.07, 10.942], [7.259, 5.104, 12.038], [4.112, 3.984, 8.388], [5.928, 7.349, 8.336], [10.37, 1.303, 5.988], [6.894, 5.624, 10.48], [10.328, 2.21, 11.966], [1.483, 3.366, 7.68], [7.858, 10.051, 11.342], [4.373, 10.28, 11.008], [8.547, 4.116, 11.85], [4.122, 7.387, 13.672], [8.346, 4.826, 5.209], [1.733, 1.229, 16.072], [3.518, 5.777, 21.703], [10.516, 0.526, 21.7], [8.796, 1.889, 19.848], [7.016, 8.305, 21.513], [5.232, 7.156, 19.759], [1.735, 4.407, 19.581], [3.484, 8.579, 19.349], [3.48, 10.019, 17.859], [1.73, 1.905, 19.757], [6.91, 9.764, 17.679], [10.517, 4.303, 23.089], [8.726, 9.676, 19.495], [8.766, 3.01, 23.46], [5.55, 0.595, 16.054], [1.767, 1.64, 21.983], [1.736, 9.673, 19.597], [5.266, 8.262, 23.469], [3.518, 4.302, 23.086], [3.616, 2.046, 17.882], [5.269, 1.639, 21.983], [1.845, 5.708, 16.053], [1.794, 7.153, 19.77], [7.022, 1.852, 17.995], [3.516, 3.051, 21.5], [8.792, 0.672, 18.106], [5.248, 1.936, 19.859], [1.771, 5.45, 23.52], [3.517, 0.524, 21.697], [8.767, 6.895, 22.0], [1.766, 3.009, 23.454], [7.128, 4.654, 17.764], [1.714, 5.828, 18.124], [8.767, 10.706, 23.517], [10.518, 5.779, 21.708], [6.988, 8.518, 19.404], [10.516, 9.559, 23.096], [1.777, 0.683, 18.059], [5.357, 4.453, 19.567], [5.267, 3.008, 23.455], [10.51, 3.055, 21.502], [8.772, 5.888, 18.355], [5.268, 5.449, 23.519], [10.533, 8.588, 19.343], [10.508, 8.306, 21.514], [8.764, 8.263, 23.475], [10.421, 4.673, 17.807], [7.016, 3.053, 21.5], [10.551, 9.974, 17.723], [8.766, 1.642, 21.986], [7.031, 3.267, 19.407], [5.269, 6.891, 21.997], [7.018, 4.302, 23.088], [5.284, 9.69, 19.606], [7.127, 7.137, 17.951], [8.758, 4.444, 19.744], [5.188, 0.676, 18.176], [3.517, 9.558, 23.092], [7.019, 5.778, 21.705], [1.768, 10.705, 23.514], [10.494, 3.278, 19.409], [5.266, 10.704, 23.515], [1.764, 8.263, 23.467], [8.769, 5.451, 23.521], [5.356, 5.908, 18.073], [3.564, 3.381, 19.398], [7.017, 9.557, 23.095], [3.57, 4.793, 17.891], [1.767, 6.892, 21.997], [7.018, 0.524, 21.7], [3.515, 8.302, 21.512], [8.788, 7.173, 19.903], [3.414, 6.816, 15.721], [10.439, 7.175, 17.87], [5.34, 6.125, 15.887], [3.507, 7.297, 17.706], [10.66, 3.212, 15.658], [8.292, 0.453, 15.988], [6.195, 7.348, 14.015], [10.383, 6.841, 15.133], [3.597, 2.527, 15.483], [10.348, 2.006, 17.832], [6.702, 3.973, 15.447], [7.841, 1.247, 13.634], [6.811, 8.918, 15.03], [0.314, 10.2, 15.014]]}, "run_times": ["melt and quench of 2 cells with the learned potential PET-MAD, 64 runs (158 atoms): 2,250 to 5,019 s each on 4 vCPUs (AMD EPYC, Intel Xeon).", "r²SCAN relaxation, 125 runs (158 atoms): 89 to 966 s each on 16 vCPUs (AMD EPYC, Intel Xeon).", "HSE06 single point, 4 runs (158 atoms): 521 to 695 s each on 16 vCPUs (AMD EPYC, Intel Xeon)."]}